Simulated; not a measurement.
{"formula": "Y4SnTe4", "space_group": "C2/m", "property": "Seebeck coefficient against doping and temperature", "of": {"carriers": "electrons"}, "method": {"name": "Boltzmann equation at a constant relaxation time, on r²SCAN's bands with spin–orbit coupling and without rVV10", "program": "The DFT code and BoltzTraP2 26.3.1", "known_error": "In our tests on six undoped semimetals at 300 K, it had the wrong sign in four, and missed the measured coefficients by 9 to 177 μV/K. In later tests with the DFT code on ScAs and WSi₂, whose bands overlap by over 1 eV, it had the right signs, and missed their small coefficients by up to 7 μV/K. Our only test on a doped crystal whose bands overlap by over 0.1 eV in r²SCAN was Cu₃SbSe₄, which is really a semiconductor, and there it missed measured coefficients by up to 340 μV/K. Our checks add no k-points between the lines that a note describes, so a value can occasionally be off by several times what they show, above all where many bands cross near an edge, as in a supercell."}, "notes": ["Each mass is that of one parabolic band with as many electrons and the same conductivity or Seebeck coefficient. Those are of the electrons alone, and count the undoped crystal's own among them.", "The values without an axis are for grains of all orientations side by side. In so low a symmetry the axes are the conductivity's principal ones, which are found anew at each doping and temperature.", "While one sign of carrier conducts, the coefficient depends on how the relaxation time changes with energy, and not on its length. The second set of values has scattering in proportion to the density of states, which in doped crystals missed measurements by more, nearly always falling short, and sometimes had the wrong sign. Among undoped semimetals it had the measured sign in CoSi, NbP, NbAs, TaAs and ScAs, but on r²SCAN's bands not in Fe₂VAl.", "Doping only moves the Fermi level in the static crystal's bands, which is crude at 10²¹ per cm³. Phonon drag and polarons are left out, and whether the crystal can be so doped or so heated isn't calculated."], "caution": "Some of these results are doubtful; see the notes after them.", "values": {"net_doping_per_cm3": [1e+18, 1e+19, 1e+20, 1e+21], "seebeck_coefficient_microvolt_per_K": {"300 K": [-33, -34, -38, -23], "600 K": [-46, -48, -58, -44], "900 K": [-51, -53, -65, -61]}, "seebeck_coefficient_with_scattering_by_density_of_states_microvolt_per_K": {"300 K": [-14, -15, -18, -11], "600 K": [-15, -16, -24, -21], "900 K": [-20, -21, -27, -28]}, "seebeck_coefficient_by_axis_microvolt_per_K": {"best conducting": {"300 K": [-25, -26, -32, -20], "600 K": [-34, -35, -47, -40], "900 K": [-34, -35, -50, -58]}, "second": {"300 K": [-38, -39, -46, -26], "600 K": [-56, -58, -72, -49], "900 K": [-68, -69, -84, -68]}, "third": {"300 K": [-44, -44, -41, -23], "600 K": [-60, -61, -64, -42], "900 K": [-67, -68, -74, -59]}}, "conductivity_over_relaxation_time_1e18_per_ohm_m_s": {"300 K": [20, 20, 24, 73], "600 K": [23, 23, 26, 72], "900 K": [26, 27, 29, 71]}, "conductivity_over_relaxation_time_by_axis_1e18_per_ohm_m_s": {"best conducting": {"300 K": [29, 30, 35, 93], "600 K": [33, 33, 37, 92], "900 K": [38, 39, 41, 91]}, "second": {"300 K": [16, 16, 20, 72], "600 K": [18, 19, 22, 71], "900 K": [22, 22, 25, 70]}, "third": {"300 K": [15, 15, 19, 54], "600 K": [16, 17, 20, 53], "900 K": [19, 19, 21, 52]}}, "undoped_seebeck_coefficient_microvolt_per_K": {"300 K": -33, "600 K": -46, "900 K": -51}, "undoped_seebeck_coefficient_with_scattering_by_density_of_states_microvolt_per_K": {"300 K": -14, "600 K": -15, "900 K": -20}, "undoped_seebeck_coefficient_by_axis_microvolt_per_K": {"best conducting": {"300 K": -25, "600 K": -34, "900 K": -33}, "second": {"300 K": -38, "600 K": -56, "900 K": -67}, "third": {"300 K": -44, "600 K": -60, "900 K": -67}}, "undoped_conductivity_over_relaxation_time_1e18_per_ohm_m_s": {"300 K": 20, "600 K": 23, "900 K": 26}, "undoped_conductivity_over_relaxation_time_by_axis_1e18_per_ohm_m_s": {"best conducting": {"300 K": 29, "600 K": 33, "900 K": 38}, "second": {"300 K": 16, "600 K": 18, "900 K": 22}, "third": {"300 K": 14, "600 K": 16, "900 K": 19}}, "undoped_carriers_of_each_sign_per_cm3": {"300 K": 1.1e+20, "600 K": 1.3e+20, "900 K": 1.7e+20}, "fermi_level_above_the_conduction_band_bottom_eV": {"300 K": [0.11, 0.11, 0.15, 0.41], "600 K": [0.1, 0.11, 0.14, 0.4], "900 K": [0.1, 0.1, 0.13, 0.39]}, "conductivity_mass_in_electron_masses": {"300 K": [0.27, 0.27, 0.28, 0.39], "600 K": [0.29, 0.29, 0.3, 0.4], "900 K": [0.32, 0.32, 0.33, 0.41]}, "seebeck_mass_in_electron_masses": {"300 K": [0.75, 0.75, 0.76, 0.78], "600 K": [0.77, 0.77, 0.78, 0.78], "900 K": [0.78, 0.78, 0.78, 0.77]}, "highest_power_factor_over_relaxation_time_1e10_W_per_m_K2_s": {"300 K": 4.4, "600 K": 15, "900 K": 28}, "doping_at_that_power_factor_per_cm3": {"300 K": 3e+20, "600 K": 6e+20, "900 K": 7e+20}, "seebeck_coefficient_at_that_power_factor_microvolt_per_K": {"300 K": -35, "600 K": -55, "900 K": -69}, "overlap_of_these_bands_eV": 0.4}, "structure": {"cell": {"a": 14.519, "b": 4.357, "c": 10.672, "beta": 119.86}, "sites": [["Y", "4i", 0.1971, 0, 0.3004], ["Y", "4i", 0.4053, 0, 0.1009], ["Sn", "2a", 0, 0, 0], ["Te", "4i", 0.1977, 0, 0.7987], ["Te", "4i", 0.3981, 0, 0.5966]], "relaxed_in": "r²SCAN+rVV10", "starting_structure": "a guess, made by putting other elements into another crystal's structure, and relaxing or resizing it with learned potentials"}, "ground_state": {"method": "r²SCAN+rVV10", "program": "dft", "energy_above_hull_meV_per_atom": 8, "magnetic_order": "none"}, "notes_on_the_results": {"notes": ["The undoped crystal's own electrons and holes change the coefficient by 10 μV/K or more up to 10²⁰ per cm³ at 300 K, up to 10²⁰ at 600 K and up to 10²⁰ at 900 K, and the second set's often at heavier doping and lower temperature too. Those values hang on the overlap, and on giving electrons and holes the same relaxation time. r²SCAN can close a real gap. HSE06 gives these bands no gap.", "The bands have an overlap of 0.40 eV, against an overlap of 0.29 eV without spin–orbit coupling. A narrow gap or an overlap can change much with the method, and these results with it.", "Within 0.3 eV of their bottom, the conduction bands have minima at the zone-boundary point k = (1, 0, 0) (one valley) and at the zone-boundary point k = (0.5, 0.5, 0) (2 valleys, 0.02 eV higher). Here k is in the reciprocal axes of the conventional cell. Valleys with a barrier of under 15 meV between them count as one. Where two bands cross, the interpolation can make the crossing look like a valley.", "The sums count the calculated bands' states within 1.2 eV of the band edges, with BoltzTraP2's limit on the Fermi function's argument (fd._FD_XMAX) set to 60. For the second set, our script finds the mean squared velocity at each energy in bins of 0.005 meV, on up to eight randomly shifted k-meshes.", "BoltzTraP2 interpolated the bands from 2,237 k-points that symmetry leaves distinct, and misses further points near the edges by about 1 meV. The crystal's lattice planes lie up to 9.3 Å apart, so each k-point near a band edge was put on a line of 12 across the zone, at right angles to those planes. As a check, the sums were repeated with lines of half as many, and with a Fourier series that is smoother from one line to the next, and on a coarser mesh of the interpolated bands, each time with other random shifts. That changes the given tables of Seebeck coefficients and conductivities by 2% or less, with a coefficient's size taken as at least 86 μV/K and at most 500.", "If the real crystal has a gap, even HSE06 may leave it too narrow or closed, since the structure was relaxed without one, which can move the bonds that set it.", "The undoped values hang on the overlap, and the coefficient above all on the assumption that electrons and holes have the same relaxation time.", "The highest power factor is sought among the dopings of 10¹⁷ to 10²¹ per cm³ that give the coefficient the carriers' own sign, and leave the Fermi level within 0.5 eV of the overlap. At 300, 600 and 900 K its coefficient is under 100 μV/K in size, so the carriers' own conduction of heat would leave a poor thermoelectric."]}, "run_times": {"this_property": ["r²SCAN single point (9 atoms, 36 k-points): 13 s on 4 vCPUs (AMD EPYC).", "r²SCAN single point (9 atoms, 300 k-points): 17 s on 16 vCPUs (Intel Xeon).", "r²SCAN single point with band energies (9 atoms, 144 k-points, bands at 232 k-points): 35 s on 16 vCPUs (Intel Xeon).", "r²SCAN single point with band energies (9 atoms, 144 k-points, bands at 20 k-points): 27 s on 4 vCPUs (Intel Xeon).", "r²SCAN+SOC single point with band energies, 4 runs (9 atoms, 200 k-points): from 47 s (bands at 43 k-points) to 1.9 min (bands at 262 k-points) on 16 vCPUs, summing to 5.5 min.", "r²SCAN+SOC single point with band energies, 6 runs (9 atoms, 200 k-points): from 66 s (bands at 243 k-points) to 4.7 min (bands at 244 k-points) on 16 vCPUs (Intel Xeon), summing to 17 min.", "BoltzTraP2, band interpolation and Boltzmann transport, 2 runs (9 atoms, 8 bands, 2,237 irreducible k-points): 92 s to 2.8 min each on 16 vCPUs.", "BoltzTraP2, band interpolation and Boltzmann transport, 2 runs (9 atoms, 8 bands): 58 s (2,237 irreducible k-points) and 71 s (1,730 irreducible k-points) on 4 vCPUs (Intel Xeon).", "BoltzTraP2, band interpolation and search for valleys (9 atoms, 8 bands, 784 irreducible k-points): 26 s on 4 vCPUs (AMD EPYC).", "Together these used 7.5 vCPU-hours."]}}